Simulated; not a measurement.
{"formula": "NaMn(SCN)3·3H2O", "space_group": "P-3", "property": "magnetocrystalline anisotropy and orbital moments", "method": {"name": "r²SCAN with spin–orbit coupling, in the projected form, by second variation", "program": "dft", "known_error": "On insulators with first-row d³ or high-spin d⁵ ions in our tests, it missed the measured anisotropy by up to 0.35 meV per magnetic atom. On eight of those in the DFT code, second variation missed by up to 0.13 meV, which was half of that crystal's measured value, and gave the wrong sign for one with a tiny anisotropy. r²SCAN has no unique form for spins that can tilt. On 60 random magnets with small cells, in the DFT code but with older PAW data and coarser k-meshes, the spin–orbit part in its multicollinear form, which we trust less, differed from the projected form's by a median of 21%, and had the other sign for 6. In the projected form, second variation came within 10% of self-consistent runs for 56 of the 58 of those that had both."}, "notes": ["In the calculated order, spins are opposed in all of the Mn–Mn pairs at 5.76 Å and in none at 6.15 Å. The real crystal's pattern can be another.", "The anisotropy is for 0 K, and includes the dipolar energy.", "The remaining notes are on the crystal's structure and ground state.", "Without a U, the gap in r²SCAN+rVV10 of a compound with moments on an open d shell can be several times too narrow.", "r²SCAN+rVV10 can choose the wrong magnetic order, or give one to a crystal that really has none."], "caution": "Some of these results are doubtful; see the notes after them.", "structure": {"cell": {"a": 9.952, "c": 6.155}, "sites": [["Na", "1a", 0, 0, 0], ["Na", "1b", 0, 0, 0.5], ["Mn", "2d", "1/3", "2/3", 0.0311], ["C", "6g", 0.0248, 0.4166, 0.782], ["O", "6g", 0.0214, 0.8306, 0.7582], ["N", "6g", 0.147, 0.4835, 0.8665], ["H", "6g", 0.0718, 0.2706, 0.2579], ["H", "6g", 0.1064, 0.8099, 0.7719], ["S", "6g", 0.1432, 0.678, 0.3369]], "relaxed_in": "r²SCAN+rVV10", "starting_structure": "a measured one from the Crystallography Open Database"}, "values": {"anisotropy_constant_MJ_per_m3": 0.0057, "anisotropy_energy_meV_per_magnetic_atom": 0.0094, "easy_axis": "c", "direction_is_clear_of_the_known_error": false}, "ground_state": {"method": "r²SCAN+rVV10", "program": "dft", "energy_above_hull_meV_per_atom": 151, "magnetic_order": "antiferromagnetic"}, "notes_on_the_results": {"notes": ["Spin–orbit coupling is added to the collinear state by second variation. In r²SCAN the spin moments within atomic spheres are Mn ±4.04 μB. Without spin–orbit coupling, and on a rough k-mesh, the gap is about 3.0 eV.", "The easy axis comes out as c. Spins at right angles to it, along a, cost 0.0094 meV per magnetic atom more, so K = 0.0057 MJ/m³. K is less than semilocal functionals usually miss by in an insulator, so which direction is easier isn't settled.", "In meV per magnetic atom, the energy along a less that along c is made of −0.0073 from spin–orbit coupling in second variation and +0.0167 from the dipolar fields between the atoms (without a sample's shape). Half the change in each element's spin–orbit energy is Na +0.0000, Mn −0.0070, C −0.0006, O +0.0000, N +0.0003, H +0.0000, S −0.0001. That splits what two elements cause together equally between them, and would add up to the first part if second order were exact.", "Orbital moments projected on orthogonalised (Löwdin) atomic orbitals are all under 0.002 μB.", "The dipolar part is summed over the spin density of the run without spin–orbit coupling. It leaves out each atom's field on itself, taking an atom to be all the points that lie nearest to it. With touching spheres as the atoms, it would be +0.0207 meV per magnetic atom, in place of +0.0167.", "In its projected form, r²SCAN sees the spin density only along the direction that is being tested, so a tilt of the spins away from that direction has no exchange field.", "The finest k-mesh has 192 points, with a smearing of 0.05 eV. The directions are compared by their free energies at that smearing. The PAW data and the cutoff, of 594 eV, are the defaults of the DFT code.", "The remaining notes are on the crystal's structure and ground state.", "Its volume ends 6% smaller than in the measured structure from which it began. The calculation leaves out thermal and zero-point expansion."]}, "run_times": {"this_property": ["r²SCAN single point (40 atoms, 24 k-points, spin-polarised): 26 s on 8 vCPUs (Intel Xeon).", "NumPy and SciPy, dipolar sum over the spin density: 45 s on 8 vCPUs (Intel Xeon).", "r²SCAN single point with force-theorem magnetic anisotropy, continued from the converged state, 2 runs (40 atoms, 24 k-points, spin-polarised): 64 s and 3.3 min (192-point k-mesh for the non-self-consistent bands) on 8 vCPUs (Intel Xeon).", "Together these used 44 vCPU-minutes."]}}